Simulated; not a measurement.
{"material": "amorphous Ti₀.₈Ho₀.₂O₁.₁₆N₀.₅ on 4H-SiC", "family": "amorphous insulators on GaN and silicon carbide", "design": {"channel": "4H-SiC", "host": "Ti", "guest": "Ho", "share": 0.2, "nitrogen": 0.3}, "what": "one periodic stack of amorphous Ti₀.₈Ho₀.₂O₁.₁₆N₀.₅ and 4H-SiC(0001), with two interfaces", "formula": "Ho8Ti30C120H24N22O51Si120", "method": "Quenched from the melt with the learned potential PET-MAD, and partly relaxed in r²SCAN (our DFT code) with the channel's inner planes held. The barriers use this stack's line-up, HSE06 edges for the channel, and dielectric-dependent PBE0 edges for the vibrating glass. The channel is two mirrored halves, whose backs are capped with hydrogen and face each other across a gap.", "check_against_measurements": {"summary": "Barriers for holes were compared with 18 photoemission values from three groups, mostly of simple oxides on GaN. A change of insulator within one group's values was 0.63 eV off, against 1.03 eV for predicting no change, but among the metal oxides alone it was hardly better than predicting no change. Barriers for electrons failed the same check (1.6 eV off, no better than no change), and oxynitrides, the interface's own dipole and the other properties are unchecked.", "properties": {"barrier for holes": {"bar": "missed, with an error in a change of 0.63 eV, where 0.5 was allowed and predicting no change gives 1.03", "least_change_taken_as_resolved": "0.65 eV"}}, "failed": {"barrier for electrons": "an error in a change of 1.63 eV, against a bar of 0.50 and 1.60 for predicting no change"}}, "known_limit": "Against 12 measured cases on GaN and SiC, ten of this method's conduction edges were within about 0.8 eV, as often high as low. MgO's was about 3 eV too low, and that of an oxide of Al and Ti 1.5 eV too high. So a change in the barrier for electrons between insulators was no better than predicting none. Where our DFT code holds a lanthanide's 4f shell in the core, it uses pslibrary's PAW files with an added f projector. That projector was set by agreement with VASP, so a repeat in VASP isn't wholly independent.", "caveats": ["The learned potential treated Ho as Y. DFT has Ho with its 4f shell in the core, so the edges leave out any 4f levels.", "By our own rule, a cell is partly crystallised if its cations' strongest Bragg peak is over half a perfect crystal's. Glassy ones have 0.15 to 0.4 of it, and some lie between.", "The hybrid's gaps of these glasses can miss those of real films by about 2 eV either way. Silica's is 9.9 eV against a measured 8.9 (Afanas'ev and Stesmans, 2000), and MgO's barriers on GaN are 2.3 eV for holes and 0.1 for electrons, against a measured 1.2 and 2.8 (Supardan and colleagues, 2019)."], "quench_ps": 14.1, "partly_crystallised": false, "strongest_bragg_peak_of_the_cations": 0.201, "barriers_ev": {"electrons": -0.716, "holes": 0.945}, "r2scan_gap_at_one_k_point_ev": 1.566, "largest_force_left_ev_angstrom": 0.061, "structure_from_learned_potential": {"lattice_angstrom": [[9.228, 5.328, 0.0], [-9.228, 5.328, 0.0], [0.0, 0.0, 43.238]], "sites_fractional": [["Si", 0.9926, 0.5006, 0.635], ["Si", 0.168, 0.8339, 0.6334], ["Si", 0.0014, 0.0013, 0.6329], ["Si", 0.1624, 0.3319, 0.6343], ["Si", 0.3307, 0.6664, 0.6336], ["Si", 0.3331, 0.1724, 0.6329], ["Si", 0.4985, 0.5033, 0.6339], ["Si", 0.6637, 0.8361, 0.6362], ["Si", 0.5026, 0.0045, 0.6343], ["Si", 0.6656, 0.339, 0.634], ["Si", 0.8357, 0.671, 0.6323], ["Si", 0.8306, 0.1665, 0.6349], ["C", 0.1635, 0.6654, 0.6199], ["C", 0.3343, 0.0035, 0.6202], ["C", 0.1654, 0.1682, 0.6186], ["C", 0.3303, 0.499, 0.6194], ["C", 0.4984, 0.8353, 0.6195], ["C", 0.4997, 0.3375, 0.619], ["C", 0.6662, 0.6705, 0.6202], ["C", 0.8322, 0.9998, 0.6204], ["C", 0.6671, 0.1717, 0.6196], ["C", 0.8308, 0.5023, 0.6186], ["C", 0.0024, 0.8362, 0.6183], ["C", 0.9973, 0.3349, 0.6202], ["Si", 0.1659, 0.666, 0.5759], ["Si", 0.3336, 0.0005, 0.5759], ["Si", 0.1663, 0.167, 0.5753], ["Si", 0.3326, 0.4995, 0.5758], ["Si", 0.5, 0.8337, 0.5759], ["Si", 0.5002, 0.3343, 0.5755], ["Si", 0.6663, 0.6676, 0.576], ["Si", 0.8327, 0.9996, 0.5761], ["Si", 0.6669, 0.1678, 0.5759], ["Si", 0.8328, 0.4999, 0.5754], ["Si", 0.0005, 0.8339, 0.5752], ["Si", 0.9994, 0.3337, 0.5762], ["C", 0.1667, 0.5, 0.5611], ["C", 0.3333, 0.8333, 0.5611], ["C", 0.1667, 1.0, 0.5611], ["C", 0.3333, 0.3333, 0.5611], ["C", 0.5, 0.6667, 0.5611], ["C", 0.5, 0.1667, 0.5611], ["C", 0.6667, 0.5, 0.5611], ["C", 0.8333, 0.8333, 0.5611], ["C", 0.6667, 1.0, 0.5611], ["C", 0.8333, 0.3333, 0.5611], ["C", 0.0, 0.6667, 0.5611], ["C", 0.0, 0.1667, 0.5611], ["Si", 0.1667, 0.5, 0.5173], ["Si", 0.3333, 0.8333, 0.5173], ["Si", 0.1667, 1.0, 0.5173], ["Si", 0.3333, 0.3333, 0.5173], ["Si", 0.5, 0.6667, 0.5173], ["Si", 0.5, 0.1667, 0.5173], ["Si", 0.6667, 0.5, 0.5173], ["Si", 0.8333, 0.8333, 0.5173], ["Si", 0.6667, 1.0, 0.5173], ["Si", 0.8333, 0.3333, 0.5173], ["Si", 0.0, 0.6667, 0.5173], ["Si", 0.0, 0.1667, 0.5173], ["C", 0.1667, 0.6667, 0.5028], ["C", 0.3333, 0.0, 0.5028], ["C", 0.1667, 0.1667, 0.5028], ["C", 0.3333, 0.5, 0.5028], ["C", 0.5, 0.8333, 0.5028], ["C", 0.5, 0.3333, 0.5028], ["C", 0.6667, 0.6667, 0.5028], ["C", 0.8333, 0.0, 0.5028], ["C", 0.6667, 0.1667, 0.5028], ["C", 0.8333, 0.5, 0.5028], ["C", 0.0, 0.8333, 0.5028], ["C", 0.0, 0.3333, 0.5028], ["Si", 0.1667, 0.6667, 0.4591], ["Si", 0.3333, 0.0, 0.4591], ["Si", 0.1667, 0.1667, 0.4591], ["Si", 0.3333, 0.5, 0.4591], ["Si", 0.5, 0.8333, 0.4591], ["Si", 0.5, 0.3333, 0.4591], ["Si", 0.6667, 0.6667, 0.4591], ["Si", 0.8333, 0.0, 0.4591], ["Si", 0.6667, 0.1667, 0.4591], ["Si", 0.8333, 0.5, 0.4591], ["Si", 0.0, 0.8333, 0.4591], ["Si", 0.0, 0.3333, 0.4591], ["C", 1.0, 0.5, 0.4447], ["C", 0.1667, 0.8333, 0.4447], ["C", 0.0, 0.0, 0.4447], ["C", 0.1667, 0.3333, 0.4447], ["C", 0.3333, 0.6667, 0.4447], ["C", 0.3333, 0.1667, 0.4447], ["C", 0.5, 0.5, 0.4447], ["C", 0.6667, 0.8333, 0.4447], ["C", 0.5, 1.0, 0.4447], ["C", 0.6667, 0.3333, 0.4447], ["C", 0.8333, 0.6667, 0.4447], ["C", 0.8333, 0.1667, 0.4447], ["Si", 1.0, 0.5, 0.4009], ["Si", 0.1667, 0.8333, 0.4009], ["Si", 0.0, 0.0, 0.4009], ["Si", 0.1667, 0.3333, 0.4009], ["Si", 0.3333, 0.6667, 0.4009], ["Si", 0.3333, 0.1667, 0.4009], ["Si", 0.5, 0.5, 0.4009], ["Si", 0.6667, 0.8333, 0.4009], ["Si", 0.5, 1.0, 0.4009], ["Si", 0.6667, 0.3333, 0.4009], ["Si", 0.8333, 0.6667, 0.4009], ["Si", 0.8333, 0.1667, 0.4009], ["C", 0.1667, 0.6667, 0.3863], ["C", 0.3333, 0.0, 0.3863], ["C", 0.1667, 0.1667, 0.3863], ["C", 0.3333, 0.5, 0.3863], ["C", 0.5, 0.8333, 0.3863], ["C", 0.5, 0.3333, 0.3863], ["C", 0.6667, 0.6667, 0.3863], ["C", 0.8333, 0.0, 0.3863], ["C", 0.6667, 0.1667, 0.3863], ["C", 0.8333, 0.5, 0.3863], ["C", 0.0, 0.8333, 0.3863], ["C", 0.0, 0.3333, 0.3863], ["H", 0.1667, 0.6667, 0.3615], ["H", 0.3333, 0.0, 0.3615], ["H", 0.1667, 0.1667, 0.3615], ["H", 0.3333, 0.5, 0.3615], ["H", 0.5, 0.8333, 0.3615], ["H", 0.5, 0.3333, 0.3615], ["H", 0.6667, 0.6667, 0.3615], ["H", 0.8333, 0.0, 0.3615], ["H", 0.6667, 0.1667, 0.3615], ["H", 0.8333, 0.5, 0.3615], ["H", 0.0, 0.8333, 0.3615], ["H", 0.0, 0.3333, 0.3615], ["Si", 0.0017, 0.505, 0.9989], ["Si", 0.1678, 0.8363, 0.9986], ["Si", 0.0011, 0.0037, 0.0008], ["Si", 0.1684, 0.3387, 0.0003], ["Si", 0.3349, 0.669, 0.999], ["Si", 0.3307, 0.1637, 0.0001], ["Si", 0.5035, 0.5084, 0.9997], ["Si", 0.668, 0.8372, 0.9995], ["Si", 0.5007, 0.0038, 0.9994], ["Si", 0.6687, 0.3371, 0.9986], ["Si", 0.8359, 0.673, 0.9996], ["Si", 0.8378, 0.1706, 0.9994], ["C", 0.1687, 0.6702, 0.0137], ["C", 0.333, 0.0005, 0.0145], ["C", 0.1672, 0.1701, 0.0145], ["C", 0.3348, 0.5036, 0.0147], ["C", 0.5005, 0.8355, 0.0139], ["C", 0.4998, 0.3351, 0.0129], ["C", 0.6704, 0.6718, 0.0146], ["C", 0.8345, 0.0031, 0.0145], ["C", 0.67, 0.1709, 0.0136], ["C", 0.8346, 0.5044, 0.0134], ["C", 0.0024, 0.8374, 0.0145], ["C", 0.0011, 0.338, 0.0142], ["Si", 0.1672, 0.6674, 0.0577], ["Si", 0.3331, 0.9997, 0.058], ["Si", 0.1668, 0.1672, 0.0583], ["Si", 0.3336, 0.5008, 0.0582], ["Si", 0.4998, 0.8334, 0.0578], ["Si", 0.5, 0.3335, 0.0575], ["Si", 0.6675, 0.6677, 0.0581], ["Si", 0.8333, 0.0004, 0.0582], ["Si", 0.6675, 0.1676, 0.0577], ["Si", 0.8335, 0.5007, 0.0577], ["Si", 0.0004, 0.8339, 0.0581], ["Si", 0.0, 0.3343, 0.058], ["C", 0.1667, 0.5, 0.0727], ["C", 0.3333, 0.8333, 0.0727], ["C", 0.1667, 1.0, 0.0727], ["C", 0.3333, 0.3333, 0.0727], ["C", 0.5, 0.6667, 0.0727], ["C", 0.5, 0.1667, 0.0727], ["C", 0.6667, 0.5, 0.0727], ["C", 0.8333, 0.8333, 0.0727], ["C", 0.6667, 1.0, 0.0727], ["C", 0.8333, 0.3333, 0.0727], ["C", 0.0, 0.6667, 0.0727], ["C", 0.0, 0.1667, 0.0727], ["Si", 0.1667, 0.5, 0.1165], ["Si", 0.3333, 0.8333, 0.1165], ["Si", 0.1667, 1.0, 0.1165], ["Si", 0.3333, 0.3333, 0.1165], ["Si", 0.5, 0.6667, 0.1165], ["Si", 0.5, 0.1667, 0.1165], ["Si", 0.6667, 0.5, 0.1165], ["Si", 0.8333, 0.8333, 0.1165], ["Si", 0.6667, 1.0, 0.1165], ["Si", 0.8333, 0.3333, 0.1165], ["Si", 0.0, 0.6667, 0.1165], ["Si", 0.0, 0.1667, 0.1165], ["C", 0.1667, 0.6667, 0.1311], ["C", 0.3333, 0.0, 0.1311], ["C", 0.1667, 0.1667, 0.1311], ["C", 0.3333, 0.5, 0.1311], ["C", 0.5, 0.8333, 0.1311], ["C", 0.5, 0.3333, 0.1311], ["C", 0.6667, 0.6667, 0.1311], ["C", 0.8333, 0.0, 0.1311], ["C", 0.6667, 0.1667, 0.1311], ["C", 0.8333, 0.5, 0.1311], ["C", 0.0, 0.8333, 0.1311], ["C", 0.0, 0.3333, 0.1311], ["Si", 0.1667, 0.6667, 0.1747], ["Si", 0.3333, 0.0, 0.1747], ["Si", 0.1667, 0.1667, 0.1747], ["Si", 0.3333, 0.5, 0.1747], ["Si", 0.5, 0.8333, 0.1747], ["Si", 0.5, 0.3333, 0.1747], ["Si", 0.6667, 0.6667, 0.1747], ["Si", 0.8333, 0.0, 0.1747], ["Si", 0.6667, 0.1667, 0.1747], ["Si", 0.8333, 0.5, 0.1747], ["Si", 0.0, 0.8333, 0.1747], ["Si", 0.0, 0.3333, 0.1747], ["C", 1.0, 0.5, 0.1891], ["C", 0.1667, 0.8333, 0.1891], ["C", 0.0, 0.0, 0.1891], ["C", 0.1667, 0.3333, 0.1891], ["C", 0.3333, 0.6667, 0.1891], ["C", 0.3333, 0.1667, 0.1891], ["C", 0.5, 0.5, 0.1891], ["C", 0.6667, 0.8333, 0.1891], ["C", 0.5, 1.0, 0.1891], ["C", 0.6667, 0.3333, 0.1891], ["C", 0.8333, 0.6667, 0.1891], ["C", 0.8333, 0.1667, 0.1891], ["Si", 1.0, 0.5, 0.2329], ["Si", 0.1667, 0.8333, 0.2329], ["Si", 0.0, 0.0, 0.2329], ["Si", 0.1667, 0.3333, 0.2329], ["Si", 0.3333, 0.6667, 0.2329], ["Si", 0.3333, 0.1667, 0.2329], ["Si", 0.5, 0.5, 0.2329], ["Si", 0.6667, 0.8333, 0.2329], ["Si", 0.5, 1.0, 0.2329], ["Si", 0.6667, 0.3333, 0.2329], ["Si", 0.8333, 0.6667, 0.2329], ["Si", 0.8333, 0.1667, 0.2329], ["C", 0.1667, 0.6667, 0.2475], ["C", 0.3333, 0.0, 0.2475], ["C", 0.1667, 0.1667, 0.2475], ["C", 0.3333, 0.5, 0.2475], ["C", 0.5, 0.8333, 0.2475], ["C", 0.5, 0.3333, 0.2475], ["C", 0.6667, 0.6667, 0.2475], ["C", 0.8333, 0.0, 0.2475], ["C", 0.6667, 0.1667, 0.2475], ["C", 0.8333, 0.5, 0.2475], ["C", 0.0, 0.8333, 0.2475], ["C", 0.0, 0.3333, 0.2475], ["H", 0.1667, 0.6667, 0.2723], ["H", 0.3333, 0.0, 0.2723], ["H", 0.1667, 0.1667, 0.2723], ["H", 0.3333, 0.5, 0.2723], ["H", 0.5, 0.8333, 0.2723], ["H", 0.5, 0.3333, 0.2723], ["H", 0.6667, 0.6667, 0.2723], ["H", 0.8333, 0.0, 0.2723], ["H", 0.6667, 0.1667, 0.2723], ["H", 0.8333, 0.5, 0.2723], ["H", 0.0, 0.8333, 0.2723], ["H", 0.0, 0.3333, 0.2723], ["O", 0.647, 0.6013, 0.8493], ["O", 0.3289, 0.5057, 0.91], ["Ti", 0.7581, 0.109, 0.7675], ["Ti", 0.184, 0.5769, 0.8128], ["Ti", 0.551, 0.8058, 0.7606], ["O", 0.414, 0.9905, 0.8414], ["Ti", 0.3389, 0.2031, 0.7637], ["O", 0.9992, 0.0051, 0.9619], ["Ti", 0.881, 0.2308, 0.87], ["Ho", 0.6514, 0.0212, 0.9298], ["Ho", 0.4077, 0.1828, 0.8662], ["Ti", 0.8278, 0.5515, 0.7036], ["O", 0.0218, 0.16, 0.7247], ["O", 0.1821, 0.4747, 0.7308], ["N", 0.1705, 0.1184, 0.788], ["O", 0.7522, 0.1708, 0.7282], ["N", 0.6424, 0.8343, 0.6764], ["Ho", 0.9608, 0.961, 0.7564], ["N", 0.6118, 0.2864, 0.8336], ["O", 0.918, 0.4937, 0.7318], ["N", 0.0131, 0.5232, 0.9588], ["N", 0.5076, 0.5346, 0.9609], ["O", 0.756, 0.2508, 0.7912], ["O", 0.1633, 0.1574, 0.9111], ["Ti", 0.9957, 0.5728, 0.8678], ["N", 0.4454, 0.4055, 0.7796], ["O", 0.3332, 0.6562, 0.6713], ["O", 0.136, 0.6502, 0.9041], ["O", 0.0212, 0.0006, 0.6713], ["N", 0.386, 0.0584, 0.7764], ["O", 0.5367, 0.3326, 0.904], ["O", 0.6751, 0.3452, 0.9606], ["N", 0.476, 0.8832, 0.7287], ["O", 0.6578, 0.3576, 0.6721], ["Ho", 0.2013, 0.9228, 0.8102], ["O", 0.461, 0.1647, 0.7226], ["N", 0.1684, 0.0073, 0.7233], ["Ho", 0.3344, 0.8139, 0.8787], ["O", 0.3118, 0.1463, 0.962], ["O", 0.8207, 0.1555, 0.6724], ["O", 0.8506, 0.692, 0.961], ["N", 0.4944, 0.6234, 0.737], ["O", 0.9735, 0.8033, 0.79], ["O", 0.4961, 0.5127, 0.6723], ["Ti", 0.7111, 0.3704, 0.9189], ["O", 0.5215, 0.0165, 0.6718], ["Ti", 0.1863, 0.9874, 0.931], ["Ti", 0.9848, 0.6486, 0.7622], ["N", 0.1551, 0.8374, 0.9586], ["N", 0.1605, 0.3416, 0.9603], ["Ti", 0.0821, 0.2059, 0.81], ["O", 0.7182, 0.0924, 0.8486], ["O", 0.8774, 0.6073, 0.8415], ["N", 0.9138, 0.7303, 0.7269], ["O", 0.768, 0.5378, 0.7852], ["O", 0.6872, 0.7077, 0.9099], ["O", 0.8646, 0.02, 0.9099], ["Ti", 0.6394, 0.9983, 0.701], ["O", 0.3392, 0.345, 0.8561], ["O", 0.5028, 0.011, 0.9625], ["Ti", 0.7883, 0.4121, 0.8168], ["O", 0.1663, 0.8291, 0.6714], ["Ti", 0.3412, 0.9553, 0.7401], ["Ti", 0.6136, 0.5509, 0.7623], ["N", 0.8759, 0.8543, 0.8498], ["Ti", 0.7994, 0.7153, 0.8155], ["Ti", 0.1605, 0.4982, 0.9354], ["Ti", 0.4849, 0.6667, 0.6935], ["Ho", 0.4507, 0.5348, 0.8244], ["Ti", 0.5123, 0.6792, 0.9357], ["O", 0.9651, 0.4925, 0.6724], ["O", 0.3375, 0.1962, 0.6706], ["Ti", 0.2084, 0.3894, 0.8741], ["O", 0.3258, 0.3134, 0.7249], ["N", 0.9937, 0.8532, 0.9079], ["Ti", 0.1629, 0.1744, 0.7013], ["O", 0.176, 0.0301, 0.8518], ["O", 0.6447, 0.4729, 0.723], ["O", 0.1796, 0.7858, 0.7587], ["O", 0.5968, 0.9699, 0.7891], ["O", 0.5009, 0.82, 0.9065], ["N", 0.9324, 0.3994, 0.8475], ["N", 0.0326, 0.1942, 0.854], ["Ti", 0.016, 0.1903, 0.9337], ["O", 0.1799, 0.3934, 0.7958], ["O", 0.3545, 0.6524, 0.787], ["Ti", 0.0173, 0.0038, 0.8733], ["Ti", 0.0444, 0.8611, 0.6956], ["Ti", 0.3077, 0.483, 0.7562], ["Ti", 0.5944, 0.1058, 0.8219], ["Ti", 0.7939, 0.6862, 0.8784], ["O", 0.9169, 0.1132, 0.7867], ["Ti", 0.8406, 0.8524, 0.9355], ["O", 0.3331, 0.6587, 0.9603], ["O", 0.0129, 0.5349, 0.7916], ["O", 0.7365, 0.2278, 0.9026], ["Ti", 0.0064, 0.6715, 0.9353], ["O", 0.8575, 0.6845, 0.6698], ["O", 0.32, 0.9973, 0.9031], ["Ho", 0.9725, 0.3354, 0.7063], ["O", 0.1456, 0.3102, 0.6721], ["N", 0.0393, 0.3398, 0.9061], ["N", 0.8529, 0.5519, 0.9009], ["N", 0.2662, 0.552, 0.8499], ["Ho", 0.3734, 0.3412, 0.9339], ["N", 0.6561, 0.7132, 0.7898], ["O", 0.7357, 0.9295, 0.7435], ["Ti", 0.4944, 0.3122, 0.6998], ["N", 0.6706, 0.8391, 0.9594], ["O", 0.1599, 0.7176, 0.8389], ["O", 0.8522, 0.1668, 0.9612]]}, "structure_after_r2scan": {"lattice_angstrom": [[9.228, 5.328, 0.0], [-9.228, 5.328, 0.0], [0.0, 0.0, 43.238]], "sites_fractional": [["Si", 0.9913, 0.4969, 0.6353], ["Si", 0.1671, 0.8308, 0.6334], ["Si", 0.0004, 0.9982, 0.633], ["Si", 0.1606, 0.3283, 0.6348], ["Si", 0.3298, 0.6633, 0.6341], ["Si", 0.3319, 0.1695, 0.633], ["Si", 0.4975, 0.5003, 0.6339], ["Si", 0.6621, 0.8329, 0.636], ["Si", 0.5003, 0.001, 0.6341], ["Si", 0.6639, 0.3351, 0.6338], ["Si", 0.8344, 0.6677, 0.6327], ["Si", 0.8289, 0.1634, 0.6349], ["C", 0.1626, 0.6624, 0.6203], ["C", 0.3329, 0.0009, 0.6203], ["C", 0.1643, 0.1656, 0.6189], ["C", 0.3291, 0.4962, 0.6199], ["C", 0.4968, 0.8324, 0.6197], ["C", 0.4985, 0.3347, 0.6191], ["C", 0.6654, 0.6677, 0.6204], ["C", 0.8315, 0.9975, 0.6206], ["C", 0.6655, 0.1682, 0.6197], ["C", 0.8298, 0.4995, 0.6189], ["C", 0.0011, 0.8333, 0.6186], ["C", 0.9961, 0.3321, 0.6205], ["Si", 0.1657, 0.6654, 0.576], ["Si", 0.3334, 0.0001, 0.5759], ["Si", 0.1662, 0.1666, 0.5754], ["Si", 0.3322, 0.4989, 0.576], ["Si", 0.4996, 0.8331, 0.576], ["Si", 0.4999, 0.3338, 0.5755], ["Si", 0.6663, 0.6671, 0.5761], ["Si", 0.8326, 0.9991, 0.5762], ["Si", 0.6667, 0.1672, 0.5759], ["Si", 0.8327, 0.4995, 0.5755], ["Si", 0.0003, 0.8334, 0.5753], ["Si", 0.9993, 0.3332, 0.5763], ["C", 0.1667, 0.5, 0.5611], ["C", 0.3333, 0.8333, 0.5611], ["C", 0.1667, 1.0, 0.5611], ["C", 0.3333, 0.3333, 0.5611], ["C", 0.5, 0.6667, 0.5611], ["C", 0.5, 0.1667, 0.5611], ["C", 0.6667, 0.5, 0.5611], ["C", 0.8333, 0.8333, 0.5611], ["C", 0.6667, 1.0, 0.5611], ["C", 0.8333, 0.3333, 0.5611], ["C", 0.0, 0.6667, 0.5611], ["C", 0.0, 0.1667, 0.5611], ["Si", 0.1667, 0.5, 0.5173], ["Si", 0.3333, 0.8333, 0.5173], ["Si", 0.1667, 1.0, 0.5173], ["Si", 0.3333, 0.3333, 0.5173], ["Si", 0.5, 0.6667, 0.5173], ["Si", 0.5, 0.1667, 0.5173], ["Si", 0.6667, 0.5, 0.5173], ["Si", 0.8333, 0.8333, 0.5173], ["Si", 0.6667, 1.0, 0.5173], ["Si", 0.8333, 0.3333, 0.5173], ["Si", 0.0, 0.6667, 0.5173], ["Si", 0.0, 0.1667, 0.5173], ["C", 0.1667, 0.6667, 0.5028], ["C", 0.3333, 0.0, 0.5028], ["C", 0.1667, 0.1667, 0.5028], ["C", 0.3333, 0.5, 0.5028], ["C", 0.5, 0.8333, 0.5028], ["C", 0.5, 0.3333, 0.5028], ["C", 0.6667, 0.6667, 0.5028], ["C", 0.8333, 0.0, 0.5028], ["C", 0.6667, 0.1667, 0.5028], ["C", 0.8333, 0.5, 0.5028], ["C", 0.0, 0.8333, 0.5028], ["C", 0.0, 0.3333, 0.5028], ["Si", 0.1667, 0.6667, 0.4591], ["Si", 0.3333, 0.0, 0.4591], ["Si", 0.1667, 0.1667, 0.4591], ["Si", 0.3333, 0.5, 0.4591], ["Si", 0.5, 0.8333, 0.4591], ["Si", 0.5, 0.3333, 0.4591], ["Si", 0.6667, 0.6667, 0.4591], ["Si", 0.8333, 0.0, 0.4591], ["Si", 0.6667, 0.1667, 0.4591], ["Si", 0.8333, 0.5, 0.4591], ["Si", 0.0, 0.8333, 0.4591], ["Si", 0.0, 0.3333, 0.4591], ["C", 1.0, 0.5, 0.4447], ["C", 0.1667, 0.8333, 0.4447], ["C", 0.0, 0.0, 0.4447], ["C", 0.1667, 0.3333, 0.4447], ["C", 0.3333, 0.6667, 0.4447], ["C", 0.3333, 0.1667, 0.4447], ["C", 0.5, 0.5, 0.4447], ["C", 0.6667, 0.8333, 0.4447], ["C", 0.5, 1.0, 0.4447], ["C", 0.6667, 0.3333, 0.4447], ["C", 0.8333, 0.6667, 0.4447], ["C", 0.8333, 0.1667, 0.4447], ["Si", 1.0, 0.5, 0.4009], ["Si", 0.1667, 0.8333, 0.4009], ["Si", 0.0, 0.0, 0.4009], ["Si", 0.1667, 0.3333, 0.4009], ["Si", 0.3333, 0.6667, 0.4009], ["Si", 0.3333, 0.1667, 0.4009], ["Si", 0.5, 0.5, 0.4009], ["Si", 0.6667, 0.8333, 0.4009], ["Si", 0.5, 1.0, 0.4009], ["Si", 0.6667, 0.3333, 0.4009], ["Si", 0.8333, 0.6667, 0.4009], ["Si", 0.8333, 0.1667, 0.4009], ["C", 0.1667, 0.6667, 0.3863], ["C", 0.3333, 0.0, 0.3863], ["C", 0.1667, 0.1667, 0.3863], ["C", 0.3333, 0.5, 0.3863], ["C", 0.5, 0.8333, 0.3863], ["C", 0.5, 0.3333, 0.3863], ["C", 0.6667, 0.6667, 0.3863], ["C", 0.8333, 0.0, 0.3863], ["C", 0.6667, 0.1667, 0.3863], ["C", 0.8333, 0.5, 0.3863], ["C", 0.0, 0.8333, 0.3863], ["C", 0.0, 0.3333, 0.3863], ["H", 0.1667, 0.6667, 0.3615], ["H", 0.3333, 0.0, 0.3615], ["H", 0.1667, 0.1667, 0.3615], ["H", 0.3333, 0.5, 0.3615], ["H", 0.5, 0.8333, 0.3615], ["H", 0.5, 0.3333, 0.3615], ["H", 0.6667, 0.6667, 0.3615], ["H", 0.8333, 0.0, 0.3615], ["H", 0.6667, 0.1667, 0.3615], ["H", 0.8333, 0.5, 0.3615], ["H", 0.0, 0.8333, 0.3615], ["H", 0.0, 0.3333, 0.3615], ["Si", 0.003, 0.5018, 0.9991], ["Si", 0.1685, 0.833, 0.9991], ["Si", 0.0012, 0.9997, 0.001], ["Si", 0.1685, 0.3348, 0.0005], ["Si", 0.3352, 0.6653, 0.9992], ["Si", 0.3312, 0.1604, 0.0002], ["Si", 0.5033, 0.5039, 0.9997], ["Si", 0.6682, 0.833, 0.9996], ["Si", 0.502, 0.0007, 0.9993], ["Si", 0.6695, 0.3339, 0.9988], ["Si", 0.8368, 0.6694, 0.9998], ["Si", 0.8376, 0.1666, 0.9995], ["C", 0.1696, 0.6673, 0.0138], ["C", 0.3345, 0.998, 0.0145], ["C", 0.1676, 0.1667, 0.0145], ["C", 0.3351, 0.5004, 0.0148], ["C", 0.5009, 0.8325, 0.0138], ["C", 0.5004, 0.3319, 0.0128], ["C", 0.6706, 0.668, 0.0145], ["C", 0.8346, 0.9997, 0.0146], ["C", 0.6705, 0.1682, 0.0136], ["C", 0.8352, 0.5013, 0.0134], ["C", 0.0026, 0.8342, 0.0147], ["C", 0.0011, 0.3345, 0.0142], ["Si", 0.1674, 0.6669, 0.0578], ["Si", 0.3332, 0.9992, 0.0581], ["Si", 0.1667, 0.1667, 0.0583], ["Si", 0.3335, 0.5002, 0.0582], ["Si", 0.4998, 0.8328, 0.0577], ["Si", 0.4999, 0.3329, 0.0575], ["Si", 0.6674, 0.667, 0.0581], ["Si", 0.8331, 0.9996, 0.0582], ["Si", 0.6676, 0.1671, 0.0577], ["Si", 0.8336, 0.5001, 0.0577], ["Si", 0.0004, 0.8334, 0.0582], ["Si", 0.9999, 0.3337, 0.058], ["C", 0.1667, 0.5, 0.0727], ["C", 0.3333, 0.8333, 0.0727], ["C", 0.1667, 1.0, 0.0727], ["C", 0.3333, 0.3333, 0.0727], ["C", 0.5, 0.6667, 0.0727], ["C", 0.5, 0.1667, 0.0727], ["C", 0.6667, 0.5, 0.0727], ["C", 0.8333, 0.8333, 0.0727], ["C", 0.6667, 1.0, 0.0727], ["C", 0.8333, 0.3333, 0.0727], ["C", 0.0, 0.6667, 0.0727], ["C", 0.0, 0.1667, 0.0727], ["Si", 0.1667, 0.5, 0.1165], ["Si", 0.3333, 0.8333, 0.1165], ["Si", 0.1667, 1.0, 0.1165], ["Si", 0.3333, 0.3333, 0.1165], ["Si", 0.5, 0.6667, 0.1165], ["Si", 0.5, 0.1667, 0.1165], ["Si", 0.6667, 0.5, 0.1165], ["Si", 0.8333, 0.8333, 0.1165], ["Si", 0.6667, 1.0, 0.1165], ["Si", 0.8333, 0.3333, 0.1165], ["Si", 0.0, 0.6667, 0.1165], ["Si", 0.0, 0.1667, 0.1165], ["C", 0.1667, 0.6667, 0.1311], ["C", 0.3333, 0.0, 0.1311], ["C", 0.1667, 0.1667, 0.1311], ["C", 0.3333, 0.5, 0.1311], ["C", 0.5, 0.8333, 0.1311], ["C", 0.5, 0.3333, 0.1311], ["C", 0.6667, 0.6667, 0.1311], ["C", 0.8333, 0.0, 0.1311], ["C", 0.6667, 0.1667, 0.1311], ["C", 0.8333, 0.5, 0.1311], ["C", 0.0, 0.8333, 0.1311], ["C", 0.0, 0.3333, 0.1311], ["Si", 0.1667, 0.6667, 0.1747], ["Si", 0.3333, 0.0, 0.1747], ["Si", 0.1667, 0.1667, 0.1747], ["Si", 0.3333, 0.5, 0.1747], ["Si", 0.5, 0.8333, 0.1747], ["Si", 0.5, 0.3333, 0.1747], ["Si", 0.6667, 0.6667, 0.1747], ["Si", 0.8333, 0.0, 0.1747], ["Si", 0.6667, 0.1667, 0.1747], ["Si", 0.8333, 0.5, 0.1747], ["Si", 0.0, 0.8333, 0.1747], ["Si", 0.0, 0.3333, 0.1747], ["C", 1.0, 0.5, 0.1891], ["C", 0.1667, 0.8333, 0.1891], ["C", 0.0, 0.0, 0.1891], ["C", 0.1667, 0.3333, 0.1891], ["C", 0.3333, 0.6667, 0.1891], ["C", 0.3333, 0.1667, 0.1891], ["C", 0.5, 0.5, 0.1891], ["C", 0.6667, 0.8333, 0.1891], ["C", 0.5, 1.0, 0.1891], ["C", 0.6667, 0.3333, 0.1891], ["C", 0.8333, 0.6667, 0.1891], ["C", 0.8333, 0.1667, 0.1891], ["Si", 1.0, 0.5, 0.2329], ["Si", 0.1667, 0.8333, 0.2329], ["Si", 0.0, 0.0, 0.2329], ["Si", 0.1667, 0.3333, 0.2329], ["Si", 0.3333, 0.6667, 0.2329], ["Si", 0.3333, 0.1667, 0.2329], ["Si", 0.5, 0.5, 0.2329], ["Si", 0.6667, 0.8333, 0.2329], ["Si", 0.5, 1.0, 0.2329], ["Si", 0.6667, 0.3333, 0.2329], ["Si", 0.8333, 0.6667, 0.2329], ["Si", 0.8333, 0.1667, 0.2329], ["C", 0.1667, 0.6667, 0.2475], ["C", 0.3333, 0.0, 0.2475], ["C", 0.1667, 0.1667, 0.2475], ["C", 0.3333, 0.5, 0.2475], ["C", 0.5, 0.8333, 0.2475], ["C", 0.5, 0.3333, 0.2475], ["C", 0.6667, 0.6667, 0.2475], ["C", 0.8333, 0.0, 0.2475], ["C", 0.6667, 0.1667, 0.2475], ["C", 0.8333, 0.5, 0.2475], ["C", 0.0, 0.8333, 0.2475], ["C", 0.0, 0.3333, 0.2475], ["H", 0.1667, 0.6667, 0.2723], ["H", 0.3333, 0.0, 0.2723], ["H", 0.1667, 0.1667, 0.2723], ["H", 0.3333, 0.5, 0.2723], ["H", 0.5, 0.8333, 0.2723], ["H", 0.5, 0.3333, 0.2723], ["H", 0.6667, 0.6667, 0.2723], ["H", 0.8333, 0.0, 0.2723], ["H", 0.6667, 0.1667, 0.2723], ["H", 0.8333, 0.5, 0.2723], ["H", 0.0, 0.8333, 0.2723], ["H", 0.0, 0.3333, 0.2723], ["O", 0.648, 0.5897, 0.8492], ["O", 0.3307, 0.4946, 0.91], ["Ti", 0.7587, 0.0887, 0.7679], ["Ti", 0.1891, 0.5653, 0.8122], ["Ti", 0.5556, 0.7872, 0.7621], ["O", 0.4165, 0.9783, 0.8414], ["Ti", 0.3388, 0.1872, 0.763], ["O", 0.9988, 0.9989, 0.9621], ["Ti", 0.8835, 0.2178, 0.8711], ["Ho", 0.6515, 0.0097, 0.9298], ["Ho", 0.412, 0.17, 0.8661], ["Ti", 0.8299, 0.5397, 0.7033], ["O", 0.0204, 0.1497, 0.7257], ["O", 0.1807, 0.4624, 0.731], ["N", 0.173, 0.1039, 0.7883], ["O", 0.7554, 0.1552, 0.7291], ["N", 0.6413, 0.8297, 0.6766], ["Ho", 0.9652, 0.9475, 0.7566], ["N", 0.618, 0.2712, 0.8347], ["O", 0.915, 0.4776, 0.7322], ["N", 0.0181, 0.5188, 0.9588], ["N", 0.5062, 0.5247, 0.9607], ["O", 0.7642, 0.2321, 0.7933], ["O", 0.166, 0.1506, 0.9112], ["Ti", 0.9963, 0.5597, 0.8678], ["N", 0.4477, 0.3885, 0.7799], ["O", 0.3337, 0.6519, 0.672], ["O", 0.1365, 0.6413, 0.9041], ["O", 0.0192, 0.9949, 0.6716], ["N", 0.386, 0.0424, 0.7754], ["O", 0.5359, 0.3182, 0.9042], ["O", 0.6773, 0.3409, 0.9606], ["N", 0.484, 0.8766, 0.7296], ["O", 0.6555, 0.349, 0.6722], ["Ho", 0.2042, 0.9096, 0.81], ["O", 0.4591, 0.1537, 0.7224], ["N", 0.1646, 0.9976, 0.7231], ["Ho", 0.3328, 0.8084, 0.8796], ["O", 0.3128, 0.1418, 0.9621], ["O", 0.8167, 0.1504, 0.6725], ["O", 0.8533, 0.6859, 0.9611], ["N", 0.4937, 0.6103, 0.7372], ["O", 0.9761, 0.7897, 0.7904], ["O", 0.4967, 0.5086, 0.6726], ["Ti", 0.7115, 0.3595, 0.9189], ["O", 0.515, 0.0096, 0.672], ["Ti", 0.189, 0.9804, 0.9314], ["Ti", 0.9861, 0.6348, 0.7621], ["N", 0.1566, 0.8326, 0.959], ["N", 0.1614, 0.335, 0.9603], ["Ti", 0.0843, 0.192, 0.8099], ["O", 0.7169, 0.0699, 0.8516], ["O", 0.878, 0.5916, 0.8417], ["N", 0.9169, 0.7168, 0.7274], ["O", 0.7675, 0.5219, 0.7858], ["O", 0.6879, 0.6982, 0.91], ["O", 0.8654, 0.011, 0.9104], ["Ti", 0.6359, 0.9915, 0.6995], ["O", 0.3463, 0.3318, 0.8564], ["O", 0.5075, 0.0061, 0.9624], ["Ti", 0.7914, 0.3952, 0.8165], ["O", 0.1665, 0.8246, 0.6716], ["Ti", 0.3427, 0.9402, 0.7393], ["Ti", 0.6149, 0.5337, 0.7623], ["N", 0.8803, 0.8404, 0.8501], ["Ti", 0.8006, 0.7011, 0.8161], ["Ti", 0.1625, 0.4913, 0.9355], ["Ti", 0.4851, 0.6601, 0.6938], ["Ho", 0.4509, 0.517, 0.8241], ["Ti", 0.5135, 0.6696, 0.9355], ["O", 0.9633, 0.485, 0.673], ["O", 0.3359, 0.191, 0.6709], ["Ti", 0.2117, 0.3721, 0.8745], ["O", 0.3245, 0.3027, 0.7255], ["N", 0.9973, 0.8448, 0.9084], ["Ti", 0.1593, 0.1636, 0.7013], ["O", 0.1801, 0.017, 0.8517], ["O", 0.6451, 0.462, 0.7229], ["O", 0.1816, 0.7716, 0.7588], ["O", 0.5979, 0.9531, 0.7904], ["O", 0.4977, 0.8094, 0.9068], ["N", 0.9322, 0.3846, 0.8487], ["N", 0.0362, 0.1815, 0.8542], ["Ti", 0.0162, 0.1826, 0.9346], ["O", 0.1785, 0.3778, 0.7946], ["O", 0.3607, 0.638, 0.788], ["Ti", 0.0223, 0.9919, 0.8733], ["Ti", 0.0408, 0.8515, 0.6948], ["Ti", 0.3065, 0.4652, 0.7553], ["Ti", 0.6024, 0.0886, 0.8235], ["Ti", 0.7936, 0.6731, 0.8789], ["O", 0.9171, 0.0919, 0.7879], ["Ti", 0.8421, 0.8462, 0.9354], ["O", 0.3337, 0.6508, 0.9604], ["O", 0.0153, 0.5219, 0.7921], ["O", 0.7397, 0.2171, 0.9036], ["Ti", 0.0069, 0.6648, 0.9357], ["O", 0.8567, 0.6792, 0.6704], ["O", 0.3242, 0.99, 0.9033], ["Ho", 0.9704, 0.3233, 0.7061], ["O", 0.1412, 0.3029, 0.6727], ["N", 0.0404, 0.3294, 0.9062], ["N", 0.8541, 0.5433, 0.9014], ["N", 0.2621, 0.5282, 0.8491], ["Ho", 0.3754, 0.3321, 0.9335], ["N", 0.655, 0.695, 0.7902], ["O", 0.7404, 0.91, 0.7461], ["Ti", 0.4932, 0.3023, 0.6997], ["N", 0.6711, 0.8306, 0.9592], ["O", 0.1652, 0.7052, 0.839], ["O", 0.8512, 0.159, 0.9613]]}, "definitions": "The barrier for holes is the channel's valence edge less the insulator's, and that for electrons is the insulator's conduction edge less the channel's. By our own rule, the glass's valence edge passes over one filled level for every 20 anions, which in oxides usually puts it 0.2 to 0.7 eV under the highest, and with nitrogen can put it further. Its conduction edge passes over up to as many empty levels that are spread over fewer than ten atoms.", "run_times": ["r²SCAN and HSE06 on the channel's crystal in our DFT code (8 atoms): 8 s on 16 vCPUs (Intel Xeon).", "melt, quench and vibrations of the glass with PET-MAD, 6 runs (106 atoms): 894 to 1,368 s each on 4 vCPUs (AMD EPYC, Intel Xeon).", "r²SCAN relaxation of the glass in our DFT code, 6 runs (106 atoms): 441 to 1,061 s each on 16 vCPUs (AMD EPYC, Intel Xeon).", "levels of the glass in our DFT code, once with HSE06 and twice with dielectric-dependent PBE0, 6 runs (106 atoms): 370 to 602 s each on 16 vCPUs (AMD EPYC, Intel Xeon).", "melt and quench of the insulator on the channel with PET-MAD, 10 runs (279 atoms): 581 to 1,340 s each on 16 vCPUs (AMD EPYC, Intel Xeon).", "r²SCAN relaxation of the stack in our DFT code, 10 runs (375 atoms): 239 to 517 s each on 16 vCPUs (AMD EPYC, Intel Xeon)."]}